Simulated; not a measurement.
{"material": "Pt₂Sn₃ with Au on 4 of 8 Pt sites and Al on 6 of 12 Sn sites", "family": "alloyed compounds of solder joints and wire bonds", "design": {"compound": "Pt2Sn3", "pad_additive": "Au", "pad_percent": 50, "solder_additive": "Al", "solder_percent": 50}, "formula": "Pt2Au2Sn3Al3", "started_from": "a measured structure of the plain compound (Zeitschrift für Metallkunde 40, 405, 1949; Crystallography Open Database 1522860)", "space_group_of_that_start": "P6_3/mmc", "method": "r²SCAN, at 0 K, with the cell and atoms relaxed and without spin–orbit coupling", "check_against_measurements": {"summary": "For plain compounds the change of volume passed its check against diffraction, where differences between two missed by 1.6 percentage points (root mean square, 106 crystals), or 2.1 for those of Fe and Co (19). So did an additive's effect on it in alloys without Fe or Co, missing by 0.8 in 10 series. The heat was compared with calorimetry on 52 crystals, and on 11 additions, whose effects it missed by 3.7 kJ for each mole of atoms, against a bar of 2.5, and the energy above rivals is unchecked.", "properties": {"change of volume": {"bar": "missed, with an error in an additive's effect of 1.01 percentage points in alloys with Fe or Co, the only ones that missed, against a bar of 1 and 1.7 for predicting no change", "least_change_taken_as_resolved": "2.2 percentage points"}, "heat of reaction": {"bar": "missed, with an error in a change of 11 kJ for each mole of atoms, against a bar of 8 and 27 for predicting no change", "least_change_taken_as_resolved": "11.1 kJ/mol of atoms"}}}, "warnings": "The compound is in the lowest of the ordered structures that were tried, which isn't always the one that is known, and it may form only when hot or under pressure. Most measured compounds of Cu, Ni, Fe and Co give out more heat than is calculated, so a positive heat needn't mean that one doesn't form. The rivals are the elements and a list of binary compounds, calculated in the same way, with no solid solutions or ternary compounds. Phonons aren't tested.", "volume_change_on_forming_from_the_solid_elements_percent": 2.54, "heat_of_formation_kJ_per_mole_of_atoms": -54.22, "energy_above_its_rivals_kJ_per_mole_of_atoms": 6.71, "rivals_lowest_mixture_by_shares_of_the_atoms": {"AuSn": 0.2, "AuSn2": 0.3, "Pt2Al3": 0.5}, "largest_move_of_an_atom_on_relaxing_angstrom": 0.33, "largest_strain_of_the_cells_shape_percent": 1.1, "passes_the_test_of_stability": false, "test_of_stability": "On relaxing, no atom moves by over 0.6 Å and the cell's shape strains by at most 12%. The crystal also lies at most 5 kJ for each mole of atoms above its rivals, or, if the compound without additives already lies above its own rivals, at most 5 kJ more than that.", "volume_cubic_angstrom_per_atom": 20.106, "density_g_per_cm3": 10.085, "structure_before_relaxing": {"cell_angstrom": [[13.3107, -2.1378, 0.0], [13.3107, 2.1378, 0.0], [-2.0601, 0.0, 7.1132]], "symbols": ["Au", "Au", "Au", "Pt", "Sn", "Sn", "Al", "Al", "Al", "Sn", "Au", "Pt", "Pt", "Pt", "Sn", "Sn", "Al", "Al", "Sn", "Al"], "fractional_positions": [[0.9285, 0.9285, 0.26183], [0.0715, 0.0715, 0.73817], [0.1785, 0.1785, 0.84517], [0.8215, 0.8215, 0.15483], [0.875, 0.875, 0.875], [0.625, 0.625, 0.625], [0.715, 0.715, 0.04833], [0.285, 0.285, 0.95167], [0.465, 0.465, 0.13167], [0.535, 0.535, 0.86833], [0.4285, 0.4285, 0.76183], [0.5715, 0.5715, 0.23817], [0.6785, 0.6785, 0.34517], [0.3215, 0.3215, 0.65483], [0.375, 0.375, 0.375], [0.125, 0.125, 0.125], [0.215, 0.215, 0.54833], [0.785, 0.785, 0.45167], [0.965, 0.965, 0.63167], [0.035, 0.035, 0.36833]]}, "structure_after_relaxing": {"cell_angstrom": [[13.3818, -2.1124, 0.0715], [13.3818, 2.1124, 0.0715], [-2.0325, -0.0, 7.1021]], "symbols": ["Au", "Au", "Au", "Pt", "Sn", "Sn", "Al", "Al", "Al", "Sn", "Au", "Pt", "Pt", "Pt", "Sn", "Sn", "Al", "Al", "Sn", "Al"], "fractional_positions": [[0.93003, 0.93003, 0.24073], [0.07354, 0.07354, 0.71813], [0.18371, 0.18371, 0.855], [0.81528, 0.81528, 0.14728], [0.86301, 0.86301, 0.86688], [0.63084, 0.63084, 0.61397], [0.72018, 0.72018, 0.06649], [0.28285, 0.28285, 0.94631], [0.47152, 0.47152, 0.14945], [0.53667, 0.53667, 0.88131], [0.42689, 0.42689, 0.78941], [0.56914, 0.56914, 0.25216], [0.6851, 0.6851, 0.35152], [0.31647, 0.31647, 0.6477], [0.3624, 0.3624, 0.35642], [0.13097, 0.13097, 0.15093], [0.22065, 0.22065, 0.54184], [0.78219, 0.78219, 0.44908], [0.96397, 0.96397, 0.62261], [0.0346, 0.0346, 0.35274]]}, "additives_sites": "One ordered arrangement, the lowest that the learned potential PET-MAD found on relaxing candidates. It also gave the starting volume.", "run_times": ["search of arrangements with the learned potential PET-MAD (20 atoms): 87 s on 16 vCPUs (AMD EPYC).", "r²SCAN relaxation of the cell, 2 runs (20 atoms): 364 to 690 s each on 16 vCPUs (AMD EPYC, Intel Xeon).", "r²SCAN bands in the DFT code (20 atoms): 87 s on 16 vCPUs (AMD EPYC)."]}